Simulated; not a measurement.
{"formula": "WMo3Fe8", "space_group": "R3m", "property": "magnetic ground state among collinear orders", "method": {"name": "r²SCAN", "program": "dft", "known_error": "On metals of V to Ni other than oxides and halides in our tests, it told rightly whether a magnet has a net moment or is an antiferromagnet in 82 of 96, made strong magnets' net moments 14% too large on average, and gave moments to 13 of 22 that have no magnetic order. Its competing phases and elements may have used any of our builds. Put on one zero, their energies agreed within 0.13 meV per atom in nine of ten, but about one magnetic run in fifty ended in another state."}, "notes": ["The moments are spins alone, and a site's is that within a sphere whose radius is about 0.4 of its atom's shortest bond.", "A label such as Mo1 counts that element's sites, in the structure's order.", "The values with spin–orbit coupling rest on a further run, with no atom moved and the spins started along c. All the others leave it out.", "The polarisation is averaged over about 0.1 eV.", "Moments that are too large can reverse the polarisation's sign, as they do in iron.", "r²SCAN puts the magnetic metals Cr, Fe and Co too low in energy beside many of their compounds, so one that has been made can seem unstable, most of all where that element is among its competing phases.", "In our tests r²SCAN made most magnetic metals' net moments too large, a few by over half. A weak moment can be several times too large, and even a large one may not be real."], "caution": "Some of these results are doubtful; see the notes after them.", "values": {"magnetic_order": "ferromagnetic", "kind_of_order_is_decided_in_this_method": true, "net_moment_μB_per_formula_unit": 20.95, "magnetisation_T": 1.57, "site_moments_μB": {"Mo1": 0.2, "Mo2": 0.15, "Mo3": 0.28, "Fe1": 2.63, "Fe2": 2.66, "Fe3": 2.65, "Fe4": 2.63}, "spin_polarisation_at_fermi_level_percent": 30, "with_spin_orbit": {"sizes_of_spin_moments_μB": {"Mo": {"from": 0.11, "to": 0.22}, "Fe": 2.62}, "net_spin_moment_μB_per_formula_unit": 20.59}, "without_it_on_the_same_k_points": {"sizes_of_spin_moments_μB": {"Mo": {"from": 0.11, "to": 0.23}, "Fe": 2.63}, "net_spin_moment_μB_per_formula_unit": 20.67}, "list_of_orders": [{"order": "parallel spins", "energy_meV_per_magnetic_atom": 0}, {"order": "spins opposed in none of the Fe1–Fe4 pairs at 2.39 Å, none of the Fe1–Fe3 pairs at 2.39 Å, all of the Fe2–Fe4 pairs at 2.40 Å and none of the Fe2–Fe3 pairs at 2.40 Å", "energy_meV_per_magnetic_atom": 9.9}, {"order": "spins opposed in none of the Fe1–Fe4 pairs at 2.39 Å, all of the Fe1–Fe3 pairs at 2.39 Å, none of the Fe2–Fe4 pairs at 2.40 Å and none of the Fe2–Fe3 pairs at 2.40 Å", "energy_meV_per_magnetic_atom": 10.1}, {"order": "spins opposed in all of the Fe1–Fe4 pairs at 2.39 Å, none of the Fe1–Fe3 pairs at 2.39 Å, none of the Fe2–Fe4 pairs at 2.40 Å and none of the Fe2–Fe3 pairs at 2.40 Å", "energy_meV_per_magnetic_atom": 14.3}]}, "structure": {"cell": {"a": 4.788, "c": 23.46}, "sites": [["W", "3a", 0, 0, 0], ["Mo", "3a", 0, 0, 0.1248], ["Mo", "3a", 0, 0, 0.5], ["Mo", "3a", 0, 0, 0.6252], ["Fe", "3a", 0, 0, 0.3126], ["Fe", "3a", 0, 0, 0.8125], ["Fe", "9b", 0.1665, 0.8335, 0.896], ["Fe", "9b", 0.1667, 0.8333, 0.3957]], "relaxed_in": "r²SCAN", "starting_structure": "a calculated one from the Alexandria database"}, "ground_state": {"method": "r²SCAN", "program": "dft", "energy_above_hull_meV_per_atom": 148}, "notes_on_the_results": {"notes": ["By their coarse meshes of k-points, the list's energies can be several meV off.", "Another structure of this formula, one from Alexandria in space group P3m1, lies 8 meV per atom below the crystal.", "This is the lowest state found from 20 collinear starts. The list's distances and energies, per Fe, are from rougher runs with fewer k-points, on the structure relaxed from parallel spins. With the two compared states relaxed and with the full k-points, the best other state lies 7.5 meV per Fe higher. The best other state turns over less often than the simplest orders do, as with two layers up and two down, or unevenly, as with one spin in four. Against parallel spins, the lowest of the simplest lies at +34 meV per Fe with the full k-points. The list leaves out further states, from +11.2 up."]}}